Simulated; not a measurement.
{"formula": "Tl3Fe2PaO6", "space_group": "P-3m1", "property": "magnetic ground state among collinear orders", "method": {"name": "r²SCAN+U (U = 2.5 eV on Fe)", "program": "dft", "known_error": "On oxides and halides with a U in our tests, it told rightly whether a magnet has a net moment or is an antiferromagnet in 158 of 184, missed measured ordered moments by 0.3 μB on average, and gave an order to 10 of 11 that really have none."}, "notes": ["The moments are spins alone, and a site's is that within a sphere whose radius is about 0.4 of its atom's shortest bond.", "The values with spin–orbit coupling rest on a further run, with no atom moved and the spins started along c. All the others leave it out.", "Few compounds of Pa have been made, so a missing competing phase is likelier than usual.", "In our tests on oxides, the gap in r²SCAN with a U missed measured ones by 0.5 eV on average, and was about as often too wide as too narrow.", "With spin–orbit coupling a gap in r²SCAN+U is usually too narrow, so it needn't be nearer the real one than the gap without."], "caution": "Some of these results are doubtful; see the notes after them.", "structure": {"cell": {"a": 6.202, "c": 7.204}, "sites": [["Tl", "1a", 0, 0, 0], ["Tl", "2d", "1/3", "2/3", 0.2581], ["Fe", "2d", "1/3", "2/3", 0.6821], ["Pa", "1b", 0, 0, 0.5], ["O", "6i", 0.1605, 0.8395, 0.6848]], "relaxed_in": "r²SCAN+U (U = 2.5 eV on Fe)", "starting_structure": "a calculated one from the Alexandria database"}, "values": {"magnetic_order": "antiferromagnetic", "kind_of_order_is_decided_in_this_method": true, "net_moment_μB_per_formula_unit": 0.0, "site_moments_μB": {"Fe": [3.28, -3.28], "Pa": [0.03, -0.03], "O": [0.09, -0.09]}, "with_spin_orbit": {"sizes_of_spin_moments_μB": {"Fe": 3.29}}, "without_it_on_the_same_k_points": {"sizes_of_spin_moments_μB": {"Fe": 3.28}}, "list_of_orders": [{"order": "the ground state's order (spins opposed in 2/3 of the Fe–Fe pairs at 4.44 Å and 1/3 at 5.81 Å)", "energy_meV_per_magnetic_atom": -18.3}, {"order": "spins opposed in all of the Fe–Fe pairs at 4.44 Å and none at 5.81 Å", "energy_meV_per_magnetic_atom": -16.4}, {"order": "spins opposed in 1/3 of the Fe–Fe pairs at 4.44 Å and 2/3 at 5.81 Å", "energy_meV_per_magnetic_atom": -14.1}, {"order": "spins opposed in 2/3 of the Fe–Fe pairs at 4.44 Å and 2/3 at 5.81 Å", "energy_meV_per_magnetic_atom": -10.3}, {"order": "parallel spins", "energy_meV_per_magnetic_atom": 0}]}, "ground_state": {"method": "r²SCAN+U", "program": "dft", "energy_above_hull_meV_per_atom": 131}, "notes_on_the_results": {"notes": ["By their coarse meshes of k-points, the list's energies can be several meV off.", "Spins are opposed in 2/3 of the Fe–Fe pairs at 4.44 Å and in 1/3 at 5.81 Å. The spins form (011) layers 1.3 to 3.0 Å apart, two up and two down.", "This is the lowest state found from nine collinear starts. The list's distances and energies, per Fe, are from rougher runs with fewer k-points, on the structure relaxed from parallel spins. With the full k-points, and relaxed only where that promised a gain, this state lies 18.0 meV per Fe below parallel spins. Relaxing this order promised next to no gain, so its structure is the one to which the parallel start relaxed. The list leaves out further states, from −8.3 up."]}}